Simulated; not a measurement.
{"formula": "Ce7Ni3", "space_group": "P6_3mc", "property": "relaxed structure and ground state", "method": {"name": "rev-vdW-DF2", "program": "VASP 6.6.1", "in_general": "The crystal is relaxed with density functional theory in VASP, a plane-wave PAW code, using rev-vdW-DF2, a nonlocal van der Waals functional, with spin. DFT starts from a learned potential's guess (PET-MAD or PET-OMat) where that lies near the starting structure, and from the starting structure too where the guess goes far. A few collinear magnetic orders are tried wherever a moment survives, and the relaxation keeps the starting symmetry unless such an order lowers it. All this is at 0 K, for perfectly ordered crystals, without zero-point energy, spin–orbit coupling or a Hubbard U. VASP gives the energies, forces and stresses, and our own optimiser moves the atoms and the cell, with the stress corrected for the finite cutoff."}, "notes": ["Ce's 4f electrons are in the valence. Functionals often place such levels poorly, and we haven't tested rev-vdW-DF2 on them."], "caution": "Some of these results are doubtful; see the notes after them.", "structure": {"cell": {"a": 9.437, "c": 5.93}, "sites": [["Ce", "2b", "1/3", "2/3", 0], ["Ce", "6c", 0.1296, 0.8704, 0.1749], ["Ce", "6c", 0.4588, 0.5412, 0.4481], ["Ni", "6c", 0.1873, 0.8127, 0.7214]], "relaxed_in": "rev-vdW-DF2", "starting_structure": "a measured one from the Crystallography Open Database", "before_relaxation": {"space_group": "P6_3mc", "cell": {"a": 9.92, "c": 6.33}, "sites": [["Ce", "2b", "1/3", "2/3", 0], ["Ce", "6c", 0.125, 0.875, 0.2112], ["Ce", "6c", 0.4609, 0.5391, 0.5123], ["Ni", "6c", 0.1882, 0.8118, 0.7608]]}}, "values": {"volume_Å3_per_atom": 22.87, "density_g_per_cm3": 8.4, "formation_energy_eV_per_atom": -0.158, "band_gap_eV": 0.0, "magnetic_order": "none"}, "measured": ["Measured at an unlisted temperature: a = 9.920 Å and c = 6.330 Å (Roof et al., Acta Crystallographica 14, 1084, 1961; COD 2310310). The relaxed volume is 15.2% smaller. In the measured cell, the relaxed fractional coordinates put every atom within 0.27 Å of its measured place."], "notes_on_the_results": {"notes": ["Relaxed Ce₇Ni₃: space group P6_3mc, 20 atoms in the primitive cell, 22.87 Å³ per atom, 8.40 g/cm³", "Neighbours: Ce1 has 3 Ni at 2.90 Å and 9 Ce (3 at 3.36, 3 at 3.41 and 3 at 3.49 Å). Ce2 has 4 Ni (2 at 2.73, 1 at 2.85 and 1 at 3.38 Å) and 11 Ce at 3.33 to 3.67 Å. Ce3 has 4 Ni (2 at 2.76 and 2 at 3.31 Å, the nearest two 97° apart) and 10 Ce at 3.26 to 3.62 Å. Ni has 9 Ce (6 at 2.73 to 2.90 and 3 at 3.31 to 3.38 Å).", "This relaxation began from a learned potential's guess, far from the starting structure, from which the calculation couldn't be completed.", "Formation energy: −0.158 eV per atom, from fcc Ce (space group Fm-3m) and ferromagnetic fcc Ni (space group Fm-3m).", "Magnetism: undecided, since the lowest states are too close to rank with confidence. One has a net moment of 0.9 μB per formula unit, and the results here are for another, which has no moments.", "No state is clearly lower than this one, of those found from nine collinear starts. With each relaxed and with the full k-points, this state lies 0.1 meV per magnetic atom above parallel spins. That is within these runs' error, and here the simpler state is shown. The atoms that count as magnetic here are 6/7 of the Ce.", "Band gap (rev-vdW-DF2): none, so it is a metal. The density of states at the Fermi level, averaged over about 0.1 eV, is 2.72 per eV per atom."]}, "run_times": {"this_calculation": ["VASP, rev-vdW-DF2 single point, 14 runs (20 atoms): from 5.4 min (12 k-points, spin-polarised, light settings) to 3.7 h (96 k-points, spin-polarised, light settings) on 32 vCPUs, summing to 7.1 h.", "The learned potential PET-OMat, finite-difference Hessian to precondition DFT's relaxation, 6 runs (20 atoms): 8 to 13 s each on 4 vCPUs, summing to 60 s.", "VASP, rev-vdW-DF2 relaxation, 4 runs (20 atoms, spin-polarised): from 3.4 h (80 k-points, 3 steps) to 4.5 h (175 k-points, 5 steps) on 32 vCPUs, summing to 16 h.", "VASP, rev-vdW-DF2 relaxation, with its SCF unconverged, 4 runs (20 atoms, spin-polarised): from 2.5 h to 3.3 h (both of those: 80 k-points) on 32 vCPUs, summing to 11 h.", "VASP, check of an input that wasn't run, unfinished, 2 runs: 1 to 2 s each on 32 vCPUs (AMD EPYC).", "VASP, rev-vdW-DF2 single point with band energies (20 atoms, 175 k-points, bands at 47 k-points): 34 min on 32 vCPUs (AMD EPYC).", "Together these used 1124 vCPU-hours."]}}